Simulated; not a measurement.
{"formula": "KCu3S2", "space_group": "C2/m", "property": "an insulator's quasiparticle gap, with spin–orbit coupling", "method": {"name": "G₀W₀ with spin–orbit coupling, starting from the crystal as relaxed in r²SCAN", "program": "dft", "run_in": "G₀W₀ with spin–orbit coupling", "as_run": ["G₀W₀ from r²SCAN, by the DFT code, on the structure that r²SCAN relaxed in the DFT code, with the screening's full dependence on frequency and without phonons. Each band edge is then moved as spin–orbit coupling moves it in r²SCAN."], "by_quantity": ["band gap, least direct gap: G₀W₀ from r²SCAN, plus r²SCAN's shift by spin–orbit coupling"], "in_general": "One step of many-body perturbation theory corrects the band edges, usually r²SCAN's. With elements beyond Ni, each then moves as spin–orbit coupling moves it in r²SCAN. Excitons and phonons are left out. On 23 heavy-atom crystals it missed measured gaps by 0.2 eV on average and 0.9 at worst, mostly too wide. Beyond those, CsF's was 0.8 too narrow. Those tests extrapolated the basis, where this calculation takes the DFT code's correction for it, and their errors needn't hold where compact d or f levels form a band edge. The DFT code calculates the quasiparticle levels, and r²SCAN's with and without the coupling. Our own scripts extrapolate the first in k-points, apply the DFT code's correction for the incomplete basis, interpolate them onto the crystal's denser bands, and add the coupling's effect.", "caveats": ["No parameter was fitted to measurement, but r²SCAN is G₀W₀'s usual start here because it came nearest to measured gaps in tests, which may have included this crystal."]}, "notes": ["G₀W₀ from r²SCAN, by the DFT code, on the structure that r²SCAN relaxed in the DFT code, with the screening's full dependence on frequency and without phonons. Each band edge is then moved as spin–orbit coupling moves it in r²SCAN."], "caution": "Some of these results are doubtful; see the notes after them.", "structure": {"cell": {"a": 14.52, "b": 3.869, "c": 8.246, "beta": 113.04}, "sites": [["K", "4i", 0.1338, 0, 0.0434], ["Cu", "4i", 0.0649, 0, 0.4115], ["Cu", "4i", 0.31, 0, 0.5799], ["Cu", "4i", 0.4061, 0, 0.3614], ["S", "4i", 0.1935, 0, 0.691], ["S", "4i", 0.4774, 0, 0.7589]], "relaxed_in": "r²SCAN", "starting_structure": "a measured one from the Crystallography Open Database"}, "values": {"band_gap_by_G₀W₀_plus_r²SCAN's_shift_by_spin–orbit_coupling_in_eV": 1.53, "least_direct_gap_by_G₀W₀_plus_r²SCAN's_shift_by_spin–orbit_coupling_in_eV": 1.61, "excess_of_the_least_direct_gap_over_the_band_gap_by_G₀W₀_plus_r²SCAN's_shift_by_spin–orbit_coupling_in_eV": 0.08}, "notes_on_the_results": {"notes": ["Band gap in G₀W₀, with spin–orbit coupling: 1.53 eV, indirect, from the zone-boundary point k = (1, 0, −0.5) to Γ. The least direct gap is 1.61 eV, at Γ. Here k is in the reciprocal axes of the conventional cell. Without the coupling the band gap is 1.54 eV. The steps and the error that follow are of that gap.", "In r²SCAN, G₀W₀'s two edge states lie 0.77 eV apart. With bare exact exchange in place of r²SCAN's exchange and correlation they would lie 8.5 eV apart, so screening takes back 7.0 eV. The quasiparticles' weights Z are 0.71 at the top and 0.76 at the bottom.", "Convergence: 30 k-points, with the screening and the empty bands cut off at 100 eV, give an unconverged 1.12 eV between the final edge states. Extrapolating the mesh, from 15 and 30 points, changes that by +0.06 eV. The DFT code's own correction for the incomplete basis, taken from two further runs on that finer mesh, one without it and one with it and with the program's own choice of bands and screening cutoff, changes those states' separation by +0.35 eV. An edge lies between the mesh's points, where the correction is interpolated. The numerical error is about ±0.26 eV, mostly from the basis. That error's share from the basis isn't measured for this crystal, but is taken as 40% of the correction, and at least 0.25 eV.", "The compact d levels of Cu converge very slowly with the basis in GW, so where they form a band edge, the gap rests on the DFT code's correction for that basis, and may be off by a few tenths of an eV."], "on_the_method": {"caveats": ["The compact d levels of Cu converge very slowly with the basis in GW, so where they form a band edge, the gap rests on the DFT code's correction for that basis, and may be off by a few tenths of an eV.", "An edge lies between the mesh's points, where the correction is interpolated. The numerical error is about ±0.26 eV, mostly from the basis. That error's share from the basis isn't measured for this crystal, but is taken as 40% of the correction, and at least 0.25 eV."], "uncertainty_of_the_calculation": {"band gap": "0.26 eV"}}}, "run_times": {"this_calculation": ["G₀W₀@r²SCAN quasiparticle energies with their ground state (12 atoms, 15 k-points, 562 bands, 100 eV screening cutoff): 29 s on 4 vCPUs (AMD EPYC).", "G₀W₀@r²SCAN quasiparticle energies with their ground state (12 atoms, 30 k-points, 562 bands, 100 eV screening cutoff): 18 s on 16 vCPUs (Intel Xeon).", "G₀W₀@r²SCAN quasiparticle energies without the basis correction, with their ground state (12 atoms, 30 k-points, 562 bands, 100 eV screening cutoff): 2.3 min on 4 vCPUs (Intel Xeon).", "G₀W₀@r²SCAN quasiparticle energies with the basis correction, with their ground state (12 atoms, 30 k-points, 373 bands, 101 eV screening cutoff): 2.1 min on 4 vCPUs (Intel Xeon).", "r²SCAN single point with band energies (12 atoms, 108 k-points, bands at 11 k-points): 17 s on 4 vCPUs (AMD EPYC).", "r²SCAN+SOC single point with band energies (12 atoms, 80 k-points, with a search for the band edges over many further k-points): 16 s on 16 vCPUs (AMD EPYC).", "Together these used 30 vCPU-minutes."]}}